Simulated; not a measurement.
{"formula": "Hf3TaAl8", "space_group": "R3m", "property": "orbital make-up of the electronic states", "method": {"name": "r²SCAN, with Löwdin's projections of the states", "program": "our DFT code", "known_error": "In our tests on 61 crystals, our DFT code and VASP agreed within 0.05 eV on a centre and 1 point on a share nine times in ten, but another choice of orbitals often changes a share by 10 to 60% of itself, and typically moves a centre by 0.1 eV, or by 0.3 for an early metal's d and 0.7 for a metal's p."}, "notes": ["Our DFT code projects the states on free atoms' orbitals, made orthogonal by Löwdin's method, and our own script averages over energy, so counts and shares are approximate.", "A shell's centre is the mean energy of the middle 80% of its filled states, over all its element's atoms, and its marks are the means around their 10% and 90% points. Its count includes its share of the bonds, so a formally empty shell has one too.", "Energies are from the Fermi level, and states are counted down to −17 eV. A shell may have gaps between its marks, so its centre is a mean and needn't be a level. Weight in a distant band can pull a mark far out, and the centre too.", "Densities of states are of both spins, and are converged to about 5%, except beside narrow peaks and in dips. Those at the Fermi level are averaged over about 0.1 eV, so beside a steep edge they take in its tail.", "The rest of the states lies in shells that aren't named, such as most elements' outer s, or in no orbital, as between the atoms. Most metals' empty p shells aren't projected on, so their neighbours' counts and shares take in part of that weight.", "These states are calculated without spin–orbit coupling, which would split Hf 5d and Ta 5d."], "structure": {"cell": {"a": 5.212, "c": 25.545}, "sites": [["Hf", "3a", 0, 0, 0], ["Hf", "3a", 0, 0, 0.1262], ["Hf", "3a", 0, 0, 0.503], ["Ta", "3a", 0, 0, 0.6257], ["Al", "3a", 0, 0, 0.3135], ["Al", "3a", 0, 0, 0.8138], ["Al", "9b", 0.1668, 0.8332, 0.3965], ["Al", "9b", 0.1665, 0.8335, 0.8975]], "relaxed_in": "r²SCAN", "starting_structure": "a calculated one from the Alexandria database"}, "values": {"filled_shells": {"Hf 5d": {"electrons_per_atom": 3.2, "centre_eV": -2.27, "lower_mark_eV": -5.8, "upper_mark_eV": -0.5}, "Ta 5d": {"electrons_per_atom": 4.1, "centre_eV": -2.18, "lower_mark_eV": -5.1, "upper_mark_eV": -0.6}, "Al 3p": {"electrons_per_atom": 2.3, "centre_eV": -4.42, "lower_mark_eV": -8.7, "upper_mark_eV": -1.6}}, "states_at_the_fermi_level_per_eV_per_atom": 0.43, "mean_states_per_eV_per_atom_in_ranges_from_the_fermi_level": {"−1.5 to 0 eV": 0.41, "−0.3 to 0 eV": 0.26, "0 to 0.3 eV": 0.46, "0 to 1.5 eV": 0.61}, "shares_at_the_fermi_level_percent": {"Hf 5d": 48, "Ta 5d": 21, "Al 3p": 16, "the rest": 15}, "states_at_the_fermi_level_per_eV_per_atom_of_its_element": {"Hf 5d": 0.83, "Ta 5d": 1.07, "Al 3p": 0.1}}, "ground_state": {"method": "r²SCAN", "program": "our DFT code", "energy_above_hull_meV_per_atom": 34, "magnetic_order": "none"}, "notes_on_the_results": {"notes": ["Within 1.5 eV of the Fermi level the density of states, per eV and atom and averaged over about 0.1 eV, is highest (0.75) at −1.40 eV. Within 1.5 eV of the Fermi level it is lowest (0.13) at −0.30 eV."]}, "run_times": {"this_property": ["Our DFT code, r²SCAN single point with density of states (12 atoms, 8×8×8 k-mesh, 15×15×15 k-mesh for the density of states): 62 s on 16 vCPUs (AMD EPYC)."]}}